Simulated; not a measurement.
{"formula": "TlBa2SbS5", "space_group": "Cmc2_1", "property": "orbital make-up of the electronic states", "method": {"name": "r²SCAN+rVV10, with Löwdin's projections of the states", "program": "our DFT code", "known_error": "In our tests on 61 crystals, our DFT code and VASP agreed within 0.05 eV on a centre and 1 point on a share nine times in ten, but another choice of orbitals often changes a share by 10 to 60% of itself, and typically moves a centre by 0.1 eV, or by 0.3 for an early metal's d and 0.7 for a metal's p."}, "notes": ["Our DFT code projects the states on free atoms' orbitals, made orthogonal by Löwdin's method, and our own script averages over energy, so counts and shares are approximate.", "A shell's centre is the mean energy of the middle 80% of its filled states, over all its element's atoms, and its marks are the means around their 10% and 90% points. Its count includes its share of the bonds, so a formally empty shell has one too.", "Energies are from the valence-band top, and states are counted down to −17 eV. A shell may have gaps between its marks, so its centre is a mean and needn't be a level. Weight in a distant band can pull a mark far out, and the centre too.", "The shares of the highest filled and the lowest empty state are means over any states that are degenerate with them. Those within 0.3 eV can differ, since a flatter band nearby can outweigh that state.", "The rest of the states lies in shells that aren't named, such as most elements' outer s, or in no orbital, as between the atoms. Most metals' empty p shells aren't projected on, so their neighbours' counts and shares take in part of that weight.", "The empty d shell of Ba is projected on for the shares, and not for the counts.", "The d shell of Ba is wide enough to take in part of the neighbours' states, so its weight in the filled states can be too high.", "These states are calculated without spin–orbit coupling, which would split Ba 5p, Sb 5p and Tl 6p."], "caution": "The crystal's structure or ground state is in some doubt; see the notes after the results.", "structure": {"cell": {"a": 4.177, "b": 18.268, "c": 12.716}, "sites": [["Tl", "4a", 0, 0.0558, 0], ["Ba", "4a", 0, 0.3679, 0.1443], ["Ba", "4a", 0, 0.3851, 0.761], ["Sb", "4a", 0, 0.2814, 0.4318], ["S", "4a", 0, 0.0046, 0.6758], ["S", "4a", 0, 0.1475, 0.4503], ["S", "4a", 0, 0.1898, 0.0849], ["S", "4a", 0, 0.2155, 0.7941], ["S", "4a", 0, 0.4577, 0.3869]], "relaxed_in": "r²SCAN+rVV10", "starting_structure": "a calculated one from the Alexandria database"}, "values": {"filled_shells": {"Tl 6s": {"electrons_per_atom": 1.2, "centre_eV": -6.91, "lower_mark_eV": -12.8, "upper_mark_eV": -4.9}, "Tl 6p": {"electrons_per_atom": 1.5, "centre_eV": null, "lower_mark_eV": null, "upper_mark_eV": -1.9}, "Ba 5p": {"electrons_per_atom": 6.0, "centre_eV": -12.42, "lower_mark_eV": -13.4, "upper_mark_eV": -11.5}, "Sb 5s": {"electrons_per_atom": 1.9, "centre_eV": -7.91, "lower_mark_eV": -13.1, "upper_mark_eV": -0.5}, "Sb 5p": {"electrons_per_atom": 2.3, "centre_eV": null, "lower_mark_eV": null, "upper_mark_eV": -2.3}, "S 3p": {"electrons_per_atom": 4.9, "centre_eV": -2.26, "lower_mark_eV": -4.9, "upper_mark_eV": -1.0}}, "shares_within_0.3_eV_of_the_valence_band_top_percent": {"S 3p": 70, "Sb 5s": 18, "Sb 5p": 4, "Ba 5d": 4, "Tl 6p": 1, "the rest": 3}, "shares_within_0.3_eV_of_the_conduction_band_bottom_percent": {"S 3p": 41, "Tl 6s": 34, "Tl 6p": 5, "Ba 5d": 4, "Sb 5p": 1, "the rest": 16}, "shares_of_the_highest_filled_state_percent": {"S 3p": 71, "Sb 5s": 18, "Sb 5p": 5, "Ba 5d": 3, "Tl 6s": 1, "the rest": 2}, "shares_of_the_lowest_empty_state_percent": {"S 3p": 36, "Tl 6s": 36, "Ba 5d": 5, "Tl 6p": 5, "Sb 5p": 1, "the rest": 18}}, "ground_state": {"method": "r²SCAN+rVV10", "program": "our DFT code", "energy_above_hull_meV_per_atom": 17, "magnetic_order": "none"}, "notes_on_the_results": {"notes": ["Part of Tl 6p lies far down, among the s bands, which pull its lower mark down to −13.5 eV, and can pull its centre too, which comes out at −6.08 eV, so neither is given as a value.", "Part of Sb 5p lies far down, among the s bands, which pull its lower mark down to −12.3 eV, and can pull its centre too, which comes out at −4.58 eV, so neither is given as a value.", "The highest energy at which Ba 5p holds most of the states is −12.09 eV, with no empty range between that and the next filled states.", "The remaining notes are on the crystal's structure and ground state.", "In r²SCAN+rVV10, a gap as narrow as this crystal's is often half the real one, or less."]}, "run_times": {"this_property": ["Our DFT code, r²SCAN+rVV10 single point with density of states, 2 runs (18 atoms, 147 k-points, 980-point k-mesh for the density of states): 3.5 to 4.2 min each on 16 vCPUs (Intel Xeon).", "Of these, the runs added for the analysis of the shells (methods run: r²SCAN+rVV10) used 57 vCPU-minutes.", "Of these, the runs added for the analysis of the band edges (methods run: r²SCAN+rVV10) used 68 vCPU-minutes.", "A calculation may also rest on runs that weren't added for it."]}}